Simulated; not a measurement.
{"formula": "MgGa4O7", "space_group": "C2/c", "property": "band gap under pressure", "method": {"name": "r²SCAN, from cells of slightly less and more volume with the shape and atoms relaxed, at 0 K", "program": "dft", "known_error": "In our tests of r²SCAN on nine mostly stiff crystals without moments, the gap's dE/d ln V was on average 1.0 eV from the measured one and its dE/dP 7 meV per GPa, though a soft crystal's error per GPa can be many times that."}, "notes": ["The remaining notes are on the crystal's structure and ground state.", "The gap in r²SCAN is typically 20 to 30% too narrow, by our tests."], "values": {"gap_slope_with_pressure_meV_per_GPa": 37.9, "gap_slope_with_log_volume_eV": -4.76, "least_direct_gap_slope_with_log_volume_eV": -4.76, "hydrostatic_bulk_modulus_GPa": 126}, "structure": {"cell": {"a": 12.581, "b": 8.856, "c": 5.471, "beta": 104.97}, "sites": [["Mg", "4e", 0, 0.2194, 0.25], ["Ga", "8f", 0.1212, 0.4359, 0.7133], ["Ga", "8f", 0.1465, 0.0836, 0.8319], ["O", "4e", 0, 0.4541, 0.25], ["O", "8f", 0.1014, 0.2414, 0.6141], ["O", "8f", 0.1053, 0.0849, 0.1302], ["O", "8f", 0.1994, 0.4364, 0.0553]], "relaxed_in": "r²SCAN", "starting_structure": "a guess, made by putting other elements into another crystal's structure, and relaxing or resizing it with learned potentials"}, "ground_state": {"method": "r²SCAN", "program": "dft", "energy_above_hull_meV_per_atom": 41, "band_gap_eV": 3.36, "magnetic_order": "none"}, "notes_on_the_results": {"notes": ["With 2% less and more volume (steps of 0.02 in ln V), and the shape and atoms relaxed, the pressure changes by +2.59 and −2.43 GPa, which is a bulk modulus of 126 GPa. Each 1% of volume changes a by 0.45%, b by 0.29% and c by 0.27%, and the angles too.", "The r²SCAN gap changes by +95 meV when squeezed and by −96 meV when stretched, so dE/d ln V is −4.76 eV and dE/dP is 37.9 meV per GPa.", "The gap stays direct, so the least direct gap has nearly the same slope."]}, "run_times": {"this_property": ["r²SCAN relaxation in a fixed cell, 7 runs (24 atoms, 147 k-points): from 15 s (1 step) to 34 s (4 steps) on 16 vCPUs (AMD EPYC), summing to 2.7 min.", "r²SCAN single point with band energies, 3 runs (24 atoms): from 8 s (32 k-points, bands at 47 k-points) to 15 s (36 k-points, bands at 58 k-points) on 16 vCPUs (AMD EPYC), summing to 32 s.", "Together these used 52 vCPU-minutes."]}}